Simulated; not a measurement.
{"formula": "SrMoO3", "space_group": "P4/mmm", "property": "core-level binding energy in X-ray photoemission", "of": {"line": "Sr 3d5/2"}, "method": {"name": "HSE06 without the valence electrons' spin–orbit coupling, with a core electron lifted to the Fermi level on one atom in a supercell of 40 atoms, and the valence electrons relaxed (ΔSCF)", "program": "dft", "known_error": "In our tests without moments, this calculation in HSE06 put 15 measured lines of elements past Ti too low by 0.4 to 2.8 eV, so only differences between one element's crystals should be set against measurements."}, "notes": ["The spins were started in the crystal's antiferromagnetic order, but without its U.", "The energies are the calculation's own, with no measured line to set their scale. In the supercell, the DFT code's search for a lower state of the electrons was off. Satellites, vibrations and surfaces are left out.", "The remaining notes are on the crystal's structure and ground state.", "r²SCAN+U can choose the wrong magnetic order, or give one to a crystal that really has none.", "With a U, an order of the d orbitals can distort a crystal far more than it really does."], "caution": "Some of these results are doubtful; see the notes after them.", "structure": {"cell": {"a": 4.065, "c": 3.902}, "sites": [["Sr", "1a", 0, 0, 0], ["Mo", "1d", 0.5, 0.5, 0.5], ["O", "1c", 0.5, 0.5, 0], ["O", "2e", 0, 0.5, 0.5]], "relaxed_in": "r²SCAN+U (U = 2.7 eV on Mo)", "starting_structure": "a calculated one from the Materials Project"}, "values": {"binding_energy_from_the_fermi_level_eV": null, "counted_from": "the Fermi level"}, "ground_state": {"method": "r²SCAN+U", "program": "dft", "energy_above_hull_meV_per_atom": 30, "magnetic_order": "antiferromagnetic"}, "notes_on_the_results": {"notes": ["A magnetic oxide or halide that has no gap here may be a false metal, whose orbitals can rearrange throughout the supercell once the hole lowers the symmetry, and so make the hole too cheap. A check of that in a cell of another size gave no result, so these numbers aren't counted as this crystal's values.", "These are the figures that aren't counted. Sr 133.05 eV.", "The remaining notes are on the crystal's structure and ground state.", "The crystal's relaxation began in space group Pm-3m with 5 atoms in the primitive cell, and didn't keep that symmetry.", "The crystal lies 30 meV per atom above another structure of this formula, one from the Materials Project in space group P-1.", "The crystal comes out as a metal with its U, which suits insulators: a U favours moments, and an order of charges or orbitals that would open a gap can be missed."]}, "run_times": {"this_property": ["HSE06 single point (10 atoms, 300 k-points, spin-polarised): 3.0 min on 16 vCPUs (AMD EPYC).", "HSE06 ΔSCF core-level binding energy from a ground state and a core-hole run (40 atoms, 75 k-points, spin-polarised): 40 min on 32 vCPUs (AMD EPYC).", "HSE06 ΔSCF core-level binding energy from a ground state and a core-hole run (20 atoms, 5×5×5 k-mesh, spin-polarised): 13 min on 16 vCPUs (AMD EPYC).", "r²SCAN+U single point (10 atoms, 300 k-points, spin-polarised): 23 s on 4 vCPUs (AMD EPYC).", "r²SCAN single point (10 atoms, 300 k-points, spin-polarised): 23 s on 4 vCPUs (AMD EPYC).", "r²SCAN ΔSCF core-level binding energy from a ground state and a core-hole run (40 atoms, 75 k-points, spin-polarised): 90 s on 16 vCPUs (AMD EPYC).", "Together these used 26 vCPU-hours."]}}